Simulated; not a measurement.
{"series": "Interstitials at the Lomer edge dislocation (In core) in InP", "what_changes": "the defect", "about": "These values are gathered from the members' own records, and the series may have further members that aren't given here. A pair of members is compared in the methods that have both. The methods disagree on it if two put it in opposite orders, each by more than any stated margin, and it's otherwise too close to tell if one is within that margin. Signs are counted likewise. A percentage is null where the mean size is within the margin. Agreement between methods doesn't show that they're right.", "quantities": [{"quantity": "the binding energy at the best place found, with the Fermi level at mid-gap unless a note says otherwise, in eV (positive for attraction)", "methods_and_checks": ["Plane-wave PAW DFT, on periodic arrays of dislocations 1 to 4 nm apart. r²SCAN relaxed the structures, and the other methods are single points. This kind of calculation missed its small check against measurements. In Si, r²SCAN binds neutral O 44% and neutral B 90% more strongly than measured, and neutral Au 53% more weakly, though measurements average over sites. A weaker check of sites, mostly against images of nitride alloys, passed with 9 of 10: in eight cases in GaN, AlN and diamond (four from one experiment) r²SCAN puts the solute on the observed side of the core, as its size alone would, and in GaN it picks the dislocation that gathers more Al, but not the one that gathers more Mg. Binding energies in other hosts, and the charge levels, are unchecked."], "members": [{"member": "H", "note": "Its charge is +1 at the core and +1 in the perfect crystal. Its record lists doubts.", "r²SCAN": 1.19, "HSE06": 1.19, "dielectric-dependent r²SCAN hybrid": 1.22}, {"member": "Li", "note": "Its charge is +1 at the core and +1 in the perfect crystal. Its record lists doubts.", "HSE06": 0.5}, {"member": "Be", "note": "Its charge is +2 at the core and +2 in the perfect crystal. Its record lists other doubts."}, {"member": "O", "note": "Its record lists doubts.", "r²SCAN": 1.23, "HSE06": 1.29, "dielectric-dependent r²SCAN hybrid": 1.27}, {"member": "F", "note": "Its charge is +1 at the core and −1 in the perfect crystal. Its record lists doubts.", "r²SCAN": 1.56, "HSE06": 1.91, "dielectric-dependent r²SCAN hybrid": 1.68}, {"member": "Ni", "note": "Its charge is +1 at the core and +1 in the perfect crystal. Its record lists other doubts."}, {"member": "Cu", "note": "Its charge is +1 at the core and +1 in the perfect crystal. Its record lists doubts."}]}]}